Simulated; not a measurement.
{"title": "A matched pair for the selective deposition of W: WF₆, with AcOH as the inhibitor, on TiN(100) and on SiO₂", "precursor": "WF₆ [tungsten hexafluoride]", "inhibitor": "AcOH [acetic acid]", "co-reactant": "H₂ [hydrogen]", "series": ["Selective deposition: each precursor, after AcOH [acetic acid], on two surfaces. The first is bare TiN(100), and the second is amorphous SiO₂ with 4.1 OH per nm²", "Selective deposition: WF₆ [tungsten hexafluoride], after each inhibitor, on two surfaces. The first is bare TiN(100), and the second is amorphous SiO₂ with 4.1 OH per nm²"], "method": "Plane-wave PAW DFT, on periodic slabs. Learned potentials quenched any glass and proposed the poses and paths, and r²SCAN+rVV10 refined the lowest, so it gives the structures, bond lengths and charges. The other functionals' energies are single points on those structures, with hybrids only where the slab has a gap. A lower pose or path may exist, and only a few sorts of first reaction were searched. On a layer those were up to three sorts at what is left of the surface, and one attack on the inhibitor.", "known_errors": "Such calculations failed our test of whether they predict a measured selectivity. A kinetic rule, which we fixed beforehand, turned their energies into a call of growth on one surface, on the other, or with no selectivity. It was right for 22 of 50 published cases (44%), where always saying “no selectivity” is right for 25. Of the 25 selective cases it got 6 and had 3 backwards, and it called 9 of the other 25 selective. Where all the functionals agreed it was right for 19 of 38. On 24 further cases it got 11, as does that same guess. This tests the slabs, the energies and that rule together, and says nothing of any one energy's accuracy. The simpler comparisons of rates that are given here weren't tested themselves, and neither they nor the methods' agreement should be read as a forecast of whether or where a film grows. Each surface is one small, ideal patch, which is taken to stay as it is. A rate is that of the most reactive site that was found, however scarce, so a face with few such sites can seem as reactive as one with many. Steps, grain boundaries, dirt, later reactions, the precursor's decomposition in the gas and the growth of nuclei are left out, so a ratio of first steps' rates isn't a film's selectivity. This method's transition states missed our check against measurements: r²SCAN+rVV10 put 18 of 19, mostly of small molecules on silicon and metals, lower against the gas than experiments do, and was off by 0.38 eV on average (76% of their mean size, or 3.7 decades in a rate at 250 °C), and rev-vdW-DF2 by 0.30 eV (59%). A second check judged r²SCAN+rVV10's mean errors by pass marks that we fixed beforehand. Its measurements are mostly of small molecules, and its desorptions mostly of weakly bound ones, near 200 K. The 55 free-energy barriers to desorption from metals were 22% off, mostly too high, which passes, but is no better than guessing one value for all (rev-vdW-DF2 was 30% off, mostly too low, and misses). Without Au and Ag r²SCAN+rVV10's error is 32%, which would miss. The 31 on bare oxides and graphite were 18% off, which passes (rev-vdW-DF2 was 29% off, and misses). The 20 prefactors of desorption were 1.5 decades off, mostly too high, which only just passes, but is no better than guessing one value for all. The 16 free-energy barriers to a first reaction on metals were 26% off, mostly too low, which misses (rev-vdW-DF2 was 26% off, mostly too low, and misses). The 14 free-energy barriers to a layer's decomposition on metals were 51% off, mostly too high, which misses, and is no better than guessing one value for all (rev-vdW-DF2 was 50% off, and misses). The worst was four times too high, in a perfect layer that left its fragments no free site, and 3 more layers gave no value. The 10 chances that a precursor reacts at a collision were 4.2 decades off, too high in 8, which misses, and is no better than guessing one value for all (rev-vdW-DF2 was 4.0 decades off, too high in 8, and misses). About half of those references are our estimates from the dose that saturates a face, whereas the calculation is for its best site. The 12 chances that H₂ or CH₄ reacts at a collision with a metal were 1.6 decades off, too high in 12, which passes (rev-vdW-DF2 was 1.0 decades off, too high in 10, and passes). The 43 full layers' densities were 27% off, which misses. On metals the outcome was right for 42 of 43 molecules that react on heating, and 18 of 27 that leave whole, which misses. Another 5 of its slowest cases hadn't ended. No rate was checked for a precursor of Mo, Ru or Hf, on a native oxide, or for any precursor on a layer. The SiO₂ slab isn't in its lowest form. The values here count from the slab as it was prepared, unless they say otherwise.", "definitions": "Energies are electronic ones, in eV, with no zero-point term. A binding energy, a top and a reaction energy count from the surface and the molecule apart, and are negative where they lie lower. A reaction's top is its highest saddle, or what stands in for one, and its products may lie higher still. Its barrier is that top above the whole molecule's bound state, as it's given. No barrier was searched between that state and the gas or a path's start, so the desorption barrier is taken as the binding's size. A reaction's values are those of the site where its path was followed, and its product may lie lower at another. A table of the fastest reaction's rates takes each method's own fastest at each temperature. But on a layer each reaction's way in from the gas was followed too, and gives the top where it's the harder step. A layer's loss counts from the intact layer, with any co-reactant apart. It's that of one of the better-held molecules, so a weaker one may go sooner, and the last ones later. A method that has no value for it is given r²SCAN+rVV10's in the fates. Those and the uptakes are a freshly dosed layer's, before any co-reactant. A star marks what is bound to the surface, and ·H a molecule or ligand that has taken up a hydrogen.", "rates": {"about": "Rates are by transition-state theory, from each named method's energies on r²SCAN+rVV10's structures, with a value for each temperature. The spread is the range of the methods' logarithms. rev-vdW-DF2 and optB88-vdW are close kin, so their agreement shows little. Gases are ideal, with their translation, rigid rotation, symmetry number and spin. Calculated vibrations are r²SCAN+rVV10's harmonic ones, of the whole molecule and of the surface's light atoms that it engages. A small imaginary one counts as real, and any under 50 cm⁻¹ is raised to that. Vibrations from the clean face are r²SCAN+rVV10's harmonic ones for the same sort of state without the inhibitor, so they leave out any entropy that crowding takes. Estimated vibrations come from a rule of ours, which turns a gas's rigid motions into soft vibrations and is fitted to calculated ones, so their prefactors are only typical ones. On 919 calculated states, most of them outside that fit, it misses the free energy's thermal part by 12% on average (about 13-fold in a rate at 280 °C), and by far more with bulky ligands, so it's shifted to match a like calculated state where there is one. Every site is taken to cover 0.2 nm², to match the calculated one, to ignore its neighbours and to trap each molecule that strikes it while it's empty. Desorption follows from that by detailed balance. “At once” marks a constant over kT/h, about 10¹³ s⁻¹, where this theory fails and no spread is given. A reaction's rate is how fast an unreacted site is converted for good, if that were its only reaction. A product can fall back until its by-product leaves, or until a further step uses it up, which is assumed to take a second. Only the time that a site spends unreacted is counted, so a rate can exceed that step's. A layer's group that leaves as a molecule counts as lost only once it's in the gas. An H atom that splits off an arriving molecule on a metal is assumed not to return. The rate includes the wait for a molecule, so it can't exceed the collisions, and methods that all reach that limit may still differ on the barrier. Tunnelling, other conformers and a weakly bound molecule's free gliding are left out, so the spread isn't the whole error. These are single steps on an ideal face, and not rates of growth.", "celsius": [250, 400, 550], "pressures_Pa": {"precursor": 10, "inhibitor": 100, "co-reactant": 100}}, "surfaces": {"TiN(100)": {"is": "bare TiN(100)", "work_function_eV": {"r²SCAN+rVV10": 2.79}}, "SiO₂": {"is": "amorphous SiO₂ with 4.1 OH per nm²", "note": "This is one patch of 1.5 nm² of one glass, whose sites differ from each other and from other patches'. It has strained small rings, and hollows about 5 Å deep.", "slab's_band_edges_from_the_vacuum_eV": {"r²SCAN+rVV10": {"highest_filled": -8.15, "lowest_empty": -1.93}, "HSE06-D3(BJ)": {"highest_filled": -9.09, "lowest_empty": -1.75}}}}, "precursor_on_the_clean_surfaces": {"TiN(100)": {"whole_molecule": {"held_by": "1 bond between its W and the face's N and 4 bonds between its F and the face's Ti", "shortest_distances_Å": {"its W to the face's N": 2.05, "its F to the face's Ti": 2.03}, "its_most_stretched_bond": "W–F, by 13%", "bader_charge_of_the_bound_molecule_e": -1.38, "binding_energy_eV": {"r²SCAN+rVV10": -3.66, "rev-vdW-DF2": -2.94, "optB88-vdW": -3.18, "spread": "0.72 eV (20%)"}, "vibrations": "calculated", "desorption": {"log10_prefactor_per_second_at_400_C": 17.7, "log10_rate_constant_per_second": {"r²SCAN+rVV10": [-16.3, -8.7, -3.9], "rev-vdW-DF2": [-9.4, -3.3, 0.5], "optB88-vdW": [-11.7, -5.1, -1.0], "spread": [6.9, 5.4, 4.4]}}}, "fastest_reaction_by_r²SCAN+rVV10_at_400_C": {"equation": "WF₆ → WF₅* + F*", "sort": "scission of its W–F bond", "lengths_at_its_top_Å": {"W–F, parting": 2.82}, "bader_charge_of_the_gas's_atoms_at_its_end_e": -1.73, "reaction_energy_eV": {"r²SCAN+rVV10": -4.99, "rev-vdW-DF2": -4.08, "optB88-vdW": -4.39, "spread": "0.91 eV (18%)"}, "vibrations": "calculated", "log10_prefactor_per_second_at_400_C": 13.1}}, "SiO₂": {"cell": "1.45 nm², 101 atoms before the gas, 1×1 k-points and 570 eV", "whole_molecule": {"held_by": "1 hydrogen bond between its F and the face's H", "shortest_distances_Å": {"its F to the face's H": 2.2}, "bader_charge_of_the_bound_molecule_e": -0.03, "binding_energy_eV": {"r²SCAN+rVV10": -0.57, "rev-vdW-DF2": -0.43, "optB88-vdW": -0.65, "HSE06-D3(BJ)": -0.63, "ωB97M-V": -0.55, "spread": "0.22 eV (39%)"}, "vibrations": "calculated", "desorption": {"log10_prefactor_per_second_at_400_C": 15.4, "log10_rate_constant_per_second": {"r²SCAN+rVV10": [11.3, 12.2, 12.8], "rev-vdW-DF2": [12.6, "at once", "at once"], "optB88-vdW": [10.4, 11.6, 12.2], "HSE06-D3(BJ)": [10.6, 11.7, 12.4], "ωB97M-V": [11.5, 12.4, 12.9], "spread": [2.2, null, null]}}}, "fastest_reaction_by_r²SCAN+rVV10_at_400_C": {"equation": "O–H* + WF₆ → O–WF₅* + HF", "sort": "exchange of its F with the face's O–H", "lengths_at_its_top_Å": {"O–H, parting": 1.03, "H–F, forming": 1.39, "W–O, forming": 2.04}, "reaction_energy_with_the_by_product_in_the_gas_eV": {"r²SCAN+rVV10": 0.13, "rev-vdW-DF2": 0.19, "optB88-vdW": 0.09, "HSE06-D3(BJ)": 0.04, "ωB97M-V": 0.08, "spread": "0.15 eV (115%)"}, "the_same_with_the_product_settled_to_a_lower_form_which_the_rates_do_not_use_eV": {"r²SCAN+rVV10": 0.02, "rev-vdW-DF2": 0.12, "optB88-vdW": 0.0, "HSE06-D3(BJ)": -0.03, "ωB97M-V": -0.05, "spread": "0.17 eV"}, "desorption_barrier_of_the_by_product_eV": {"r²SCAN+rVV10": 0.49, "rev-vdW-DF2": 0.43, "optB88-vdW": 0.45, "HSE06-D3(BJ)": 0.42, "ωB97M-V": 0.4, "spread": "0.09 eV (18%)"}, "vibrations": "calculated", "log10_prefactor_per_second_at_400_C": 10.5}, "other_reactions": [{"equation": "WF₆ → WF₅* + F*, opening one of the face's Si–O bonds", "r²SCAN+rVV10": {"reaction_energy_eV": -1.06}, "notes_on_the_results": {"doubts": ["At 400 °C its product mostly falls back."]}}]}}, "inhibitor_on_the_clean_surfaces": {"TiN(100)": {"doubts": ["Some of these results are doubtful; see the notes after them."], "whole_molecule": {"held_by": "1 bond between its O and the face's Ti and 1 hydrogen bond between its H and the face's N", "shortest_distances_Å": {"its O to the face's Ti": 2.17, "its H to the face's N": 1.56}, "its_most_stretched_bond": "O–H, by 9%", "bader_charge_of_the_bound_molecule_e": -0.11, "binding_energy_eV": {"r²SCAN+rVV10": -1.21, "rev-vdW-DF2": -1.04, "optB88-vdW": -1.12, "spread": "0.17 eV (14%)"}, "vibrations": "calculated", "desorption": {"log10_prefactor_per_second_at_400_C": 16.9, "log10_rate_constant_per_second": {"r²SCAN+rVV10": [5.9, 8.4, 9.9], "rev-vdW-DF2": [7.5, 9.6, 10.9], "optB88-vdW": [6.8, 9.1, 10.5], "spread": [1.6, 1.2, 1.0]}}}, "fastest_reaction_by_r²SCAN+rVV10_at_400_C": {"equation": "AcOH → OAc* + H*, by O–H scission, with the H going to the face's N", "doubts": ["Some of these results are doubtful; see the notes after them."], "sort": "scission of its O–H bond at the face's N", "lengths_at_its_top_Å": {"O–H, parting": 1.17, "H–N, forming": 1.35}, "bader_charge_of_the_gas's_atoms_at_its_end_e": -0.4, "reaction_energy_eV": {"r²SCAN+rVV10": -1.87, "rev-vdW-DF2": -1.57, "optB88-vdW": -1.7, "spread": "0.30 eV (16%)"}, "vibrations": "calculated", "notes_on_the_results": {"doubts": ["By r²SCAN+rVV10 at 400 °C its H could return within a second, so its rate holds only if that H is carried off."]}}, "notes_on_the_results": {"doubts": ["The program warned of the electronic state or energy of the bound molecule (density in vacuum)."]}}, "SiO₂": {"cell": "1.45 nm², 101 atoms before the gas, 1×1 k-points and 540 eV", "whole_molecule": {"held_by": "2 hydrogen bonds between its O and the face's H and 1 hydrogen bond between its H and the face's O", "shortest_distances_Å": {"its O to the face's H": 1.74, "its H to the face's O": 1.82}, "bader_charge_of_the_bound_molecule_e": 0.03, "binding_energy_eV": {"r²SCAN+rVV10": -1.1, "rev-vdW-DF2": -1.05, "optB88-vdW": -1.18, "HSE06-D3(BJ)": -1.12, "ωB97M-V": -1.06, "spread": "0.13 eV (12%)"}, "vibrations": "calculated", "desorption": {"log10_prefactor_per_second_at_400_C": 17.6, "log10_rate_constant_per_second": {"r²SCAN+rVV10": [8.2, 10.3, 11.6], "rev-vdW-DF2": [8.7, 10.7, 11.9], "optB88-vdW": [7.4, 9.7, 11.1], "HSE06-D3(BJ)": [8.0, 10.2, 11.5], "ωB97M-V": [8.6, 10.6, 11.8], "spread": [1.3, 1.0, 0.8]}}}, "fastest_reaction_by_r²SCAN+rVV10_at_400_C": {"equation": "OH* + AcOH → OAc* + H₂O", "sort": "condensation of its O–H with the face's O–H group", "lengths_at_its_top_Å": {"O–H, parting": 1.17, "Si–O, parting": 1.78, "H–O, forming": 1.22, "Si–O, forming": 1.84}, "reaction_energy_with_the_by_product_in_the_gas_eV": {"r²SCAN+rVV10": 0.02, "rev-vdW-DF2": 0.08, "optB88-vdW": -0.01, "HSE06-D3(BJ)": 0.03, "ωB97M-V": -0.02, "spread": "0.10 eV"}, "the_same_with_the_product_settled_to_a_lower_form_which_the_rates_do_not_use_eV": {"r²SCAN+rVV10": -0.14, "rev-vdW-DF2": -0.14, "optB88-vdW": -0.2, "HSE06-D3(BJ)": -0.17, "ωB97M-V": -0.16, "spread": "0.06 eV (43%)"}, "desorption_barrier_of_the_by_product_eV": {"r²SCAN+rVV10": 0.55, "rev-vdW-DF2": 0.53, "optB88-vdW": 0.59, "HSE06-D3(BJ)": 0.54, "ωB97M-V": 0.48, "spread": "0.11 eV (20%)"}, "vibrations": "calculated", "log10_prefactor_per_second_at_400_C": 12.3}, "other_reactions": [{"equation": "AcOH → OAc* + H*, by O–H scission, opening one of the face's Si–O bonds", "doubts": ["Its top is the highest structure on the lowest way through all that DFT's search calculated, and may be no true saddle.", "Some of these results are doubtful; see the notes after them."], "r²SCAN+rVV10": {"reaction_energy_eV": -0.92}, "notes_on_the_results": {"doubts": ["At 400 °C its product mostly falls back.", "Its top has no imaginary vibration among the atoms that were moved, so it's very flat, or needs more of the face to move."]}}]}}, "inhibitor_layers": {"TiN(100)": {"form": "a layer of C₂H₃O₂ from AcOH, held by O–Ti bonds (AcOH → C₂H₃O₂* + ½ H₂)", "molecules_in_the_cell": 10, "molecules_per_nm2": 5.6, "height_Å": 4.5, "bonds_to_the_face": {"O–Ti": {"for_each_molecule": 2.0, "mean_Å": 2.05}}, "share_of_the_face_hidden_from_above": 0.87, "widest_opening_from_above_Å": 1.7, "widest_opening_with_one_missing_Å": 4.1, "energy_of_adding_the_first_eV": {"r²SCAN+rVV10": -2.52, "rev-vdW-DF2": -2.22, "optB88-vdW": -2.38, "spread": "0.30 eV (12%)"}, "loss_by_heat": {"equation": "C₂H₃O₂* → C₂H₃O* + O*", "doubts": ["An acid's layer on a metal may also decompose by C–H scission, which wasn't searched, and so may go far sooner than this.", "Some of these results are doubtful; see the notes after them."], "reaction_energy_eV": {"r²SCAN+rVV10": 1.97, "rev-vdW-DF2": 2.08, "optB88-vdW": 1.93, "spread": "0.15 eV (8%)"}, "vibrations": "calculated and estimated", "log10_rate_of_crossing_its_top_per_molecule_per_second": {"r²SCAN+rVV10": [-7.9, -3.2, -0.2], "rev-vdW-DF2": [-8.6, -3.7, -0.6], "optB88-vdW": [-7.6, -2.9, 0.1], "spread": [1.0, 0.8, 0.7]}, "notes_on_the_results": {"doubts": ["By r²SCAN+rVV10 at 400 °C its product mostly falls back, so its rate of crossing is an upper limit on its decomposing by this path.", "In C₂H₃O₂* → C₂H₃O* + O* nothing was followed to the gas. Its products lie where the path ended, which may be far above their lowest places. So the molecule may decompose nearly as fast as it crosses that top."]}}, "loss_by_H₂": {"equation": "C₂H₃O₂* + H₂ → AcOH + H*", "doubts": ["Some of these results are doubtful; see the notes after them."], "note": "In r²SCAN+rVV10 its top is crossed far faster than this, and the rate is set by the escape of what leaves.", "reaction_energy_with_the_by_product_adsorbed_eV": {"r²SCAN+rVV10": 1.04, "rev-vdW-DF2": 1.06, "optB88-vdW": 1.09, "spread": "0.05 eV (5%)"}, "reaction_energy_with_the_by_product_in_the_gas_eV": {"r²SCAN+rVV10": 2.88, "rev-vdW-DF2": 2.73, "optB88-vdW": 2.93, "spread": "0.20 eV (7%)"}, "vibrations": "calculated", "log10_rate_per_molecule_per_second": {"r²SCAN+rVV10": [-19.5, -13.3, -9.4], "rev-vdW-DF2": [-18.1, -12.2, -8.5], "optB88-vdW": [-20.0, -13.7, -9.7], "spread": [1.9, 1.5, 1.2]}, "notes_on_the_results": {"doubts": ["Another proposed path, which might be lower, came to nothing in DFT.", "Its saddle is very loose, or another motion's."]}}}, "SiO₂": {"form": "a layer of C₂H₃O₂ from AcOH, held by O–Si bonds, in place of some of the face's OH (AcOH + OH* → C₂H₃O₂* + H₂O)", "molecules_in_the_cell": 5, "molecules_per_nm2": 3.4, "height_Å": 2.2, "bonds_to_the_face": {"O–Si": {"for_each_molecule": 1.0, "mean_Å": 1.65}}, "hydrogen_bonds": {"the face's O–H to its O": {"for_each_molecule": 0.2, "mean_Å": 1.73}}, "share_of_the_face_hidden_from_above": 0.6, "widest_opening_from_above_Å": 4.5, "widest_opening_with_one_missing_Å": 7.0, "face's_protons_left_in_the_cell": {"O–H": 1}, "energy_of_adding_the_first_eV": {"r²SCAN+rVV10": -0.14, "rev-vdW-DF2": -0.14, "optB88-vdW": -0.2, "HSE06-D3(BJ)": -0.17, "ωB97M-V": -0.16, "spread": "0.06 eV (43%)"}, "loss_by_heat": {"equation": "C₂H₃O₂* + H* → AcOH", "doubts": ["Some of these results are doubtful; see the notes after them."], "reaction_energy_with_the_by_product_in_the_gas_eV": {"r²SCAN+rVV10": 1.58, "rev-vdW-DF2": 1.35, "optB88-vdW": 1.54, "HSE06-D3(BJ)": 1.57, "ωB97M-V": 1.6, "spread": "0.25 eV (16%)"}, "vibrations": "calculated", "log10_rate_per_molecule_per_second": {"r²SCAN+rVV10": [3.3, 5.9, 7.3], "rev-vdW-DF2": [4.8, 6.9, 8.1], "optB88-vdW": [3.9, 6.5, 7.9], "HSE06-D3(BJ)": [2.8, 5.3, 6.8], "ωB97M-V": [3.3, 5.8, 7.3], "spread": [2.0, 1.6, 1.3]}, "notes_on_the_results": {"doubts": ["The step C₂H₃O₂* + H* → AcOH uses up a cell's 1 remaining acidic H, so by itself it can take at most 1 of its 5 molecules, and only thins the layer.", "The layer is crowded, in that its weakest molecule gains 0.3 eV less than a lone one in r²SCAN+rVV10. Any one molecule's loss can relieve that, so a fast loss may only thin the layer."]}}, "loss_by_H₂": {"equation": "C₂H₃O₂* + H₂ → AcOH + H*", "doubts": ["Some of these results are doubtful; see the notes after them."], "reaction_energy_with_the_by_product_in_the_gas_eV": {"r²SCAN+rVV10": 1.15, "rev-vdW-DF2": 1.04, "optB88-vdW": 1.22, "HSE06-D3(BJ)": 1.04, "ωB97M-V": 1.14, "spread": "0.18 eV (16%)"}, "vibrations": "calculated", "log10_rate_per_molecule_per_second": {"r²SCAN+rVV10": [-12.8, -9.3, -7.0], "rev-vdW-DF2": [-12.8, -9.2, -7.0], "optB88-vdW": [-13.4, -9.7, -7.4], "HSE06-D3(BJ)": [-13.0, -9.4, -7.1], "ωB97M-V": [-14.5, -10.6, -8.1], "spread": [1.7, 1.4, 1.1]}, "notes_on_the_results": {"doubts": ["The layer is crowded, in that its weakest molecule gains 0.3 eV less than a lone one in r²SCAN+rVV10. Any one molecule's loss can relieve that, so a fast loss may only thin the layer."]}}}}, "precursor_on_a_full_layer": {"TiN(100)": {"cell": "1.78 nm², with 230 atoms in the slab and its layer, 2×2 k-points and a cutoff of 570 eV", "doubts": ["Some of these results are doubtful; see the notes after them."], "whole_molecule": {"held_by": "the charge that it has traded with the surface, with no bond or hydrogen bond, going by distances", "shortest_distances_Å": {"its F to an inhibitor's H": 2.43}, "height_of_its_W_above_the_undisturbed_layer's_highest_heavy_atom_Å": 2.5, "bader_charge_of_the_bound_molecule_e": -0.62, "binding_energy_eV": {"r²SCAN+rVV10": -1.05, "rev-vdW-DF2": -0.82, "optB88-vdW": -1.02, "spread": "0.23 eV (22%)"}, "vibrations": "estimated", "desorption": {"log10_prefactor_per_second_at_400_C": 15.5, "log10_rate_constant_per_second": {"r²SCAN+rVV10": [6.7, 8.7, 9.9], "rev-vdW-DF2": [8.9, 10.4, 11.3], "optB88-vdW": [7.0, 8.9, 10.1], "spread": [2.2, 1.7, 1.4]}}}, "other_reactions": [{"equation": "[C₂H₃O₂]* + WF₆ → F* + [C₂H₃O₂]WF₅*, where the inhibitor's group is in square brackets", "doubts": ["Some of these results are doubtful; see the notes after them."], "r²SCAN+rVV10": {"reaction_energy_eV": -0.78}, "notes_on_the_results": {"doubts": ["At 400 °C its product mostly falls back.", "Its saddle wasn't followed down to the reactants and the products."]}}], "notes_on_the_results": {"doubts": ["The bound precursor is partly or wholly an ion, with no bond to the face or the layer. Such ions repel, so this binding holds only for about one to a cell, and doesn't show that they would fill the sites. No hybrid checked that transfer of charge, which semilocal functionals tend to overstate."]}}, "SiO₂": {"note": "These take the layer as given, though r²SCAN+rVV10 doesn't show it to stay at 250 or 400 or 550 °C.", "cell": "1.45 nm², with 126 atoms in the slab and its layer, 1×1 k-points and a cutoff of 570 eV", "whole_molecule": {"held_by": "no bond or hydrogen bond, going by distances", "shortest_distances_Å": {"its F to the face's Si": 3.24}, "height_of_its_W_above_the_undisturbed_layer's_highest_heavy_atom_Å": -0.2, "bader_charge_of_the_bound_molecule_e": -0.02, "binding_energy_eV": {"r²SCAN+rVV10": -0.45, "rev-vdW-DF2": -0.32, "optB88-vdW": -0.51, "HSE06-D3(BJ)": -0.46, "ωB97M-V": -0.43, "spread": "0.19 eV (42%)"}, "vibrations": "estimated", "desorption": {"log10_rate_constant_per_second": {"r²SCAN+rVV10": [12.5, "at once", "at once"], "rev-vdW-DF2": ["at once", "at once", "at once"], "optB88-vdW": [11.9, 12.8, "at once"], "HSE06-D3(BJ)": [12.5, "at once", "at once"], "ωB97M-V": [12.7, "at once", "at once"]}}}, "fastest_reaction_by_r²SCAN+rVV10_at_400_C": {"equation": "[C₂H₃O₂]* + WF₆ → F* + [C₂H₃O₂]WF₅, where the inhibitor's group is in square brackets", "doubts": ["Some of these results are doubtful; see the notes after them."], "sort": "an attack at the O that anchors the inhibitor, with a ligand going to the face's Si", "lengths_at_its_top_Å": {"W–F, parting": 2.07, "O–Si, parting": 1.84, "W–O, forming": 2.21, "F–Si, forming": 1.92}, "reaction_energy_with_the_by_product_in_the_gas_eV": {"r²SCAN+rVV10": -0.06, "rev-vdW-DF2": 0.05, "optB88-vdW": 0.18, "HSE06-D3(BJ)": 0.07, "ωB97M-V": 0.06, "spread": "0.24 eV"}, "desorption_barrier_of_the_by_product_eV": {"r²SCAN+rVV10": 1.03, "rev-vdW-DF2": 0.88, "optB88-vdW": 1.22, "HSE06-D3(BJ)": 1.04, "ωB97M-V": 1.07, "spread": "0.34 eV (33%)"}, "vibrations": "estimated", "log10_prefactor_per_second_at_400_C": 10.6, "notes_on_the_results": {"doubts": ["Its saddle wasn't followed down to the reactants and the products.", "Its saddle is so flat that the precursor's and the reacting atoms' vibrations show no unstable mode, so it may be only a shoulder."]}}, "other_reactions": [{"equation": "O–H* + WF₆ → O–WF₅* + HF", "r²SCAN+rVV10": {"reaction_energy_with_the_by_product_in_the_gas_eV": 0.91}}, {"equation": "WF₆ → WF₅* + F*", "doubts": ["Some of these results are doubtful; see the notes after them."], "r²SCAN+rVV10": {"reaction_energy_eV": -0.21}, "notes_on_the_results": {"doubts": ["At 400 °C its product mostly falls back.", "Other bonds changed too, or an inhibitor was pushed up, and the energies include that."]}}]}}, "precursor_on_a_layer_with_one_molecule_missing": {"TiN(100)": {"cell": "1.78 nm², with 223 atoms in the slab and its layer, 2×2 k-points and a cutoff of 570 eV", "not_searched": ["The products of scission of its W–F bond didn't keep their bonds as DFT relaxed them."], "whole_molecule": {"held_by": "bonding of its F to the face's Ti", "shortest_distances_Å": {"its F to the face's Ti": 2.11}, "height_of_its_W_above_the_undisturbed_layer's_highest_heavy_atom_Å": -0.6, "bader_charge_of_the_bound_molecule_e": -0.97, "binding_energy_eV": {"r²SCAN+rVV10": -2.56, "rev-vdW-DF2": -1.9, "optB88-vdW": -2.28, "spread": "0.66 eV (26%)"}, "vibrations": "estimated", "desorption": {"log10_prefactor_per_second_at_400_C": 17.9, "log10_rate_constant_per_second": {"r²SCAN+rVV10": [-6.1, -0.7, 2.6], "rev-vdW-DF2": [0.2, 4.1, 6.6], "optB88-vdW": [-3.5, 1.3, 4.3], "spread": [6.3, 4.8, 4.0]}}}}, "SiO₂": {"note": "These take the layer as given, though r²SCAN+rVV10 doesn't show it to stay at 250 or 400 or 550 °C.", "cell": "1.45 nm², with 121 atoms in the slab and its layer, 1×1 k-points and a cutoff of 570 eV", "whole_molecule": {"held_by": "no bond or hydrogen bond, going by distances", "shortest_distances_Å": {"its F to the face's Si": 3.1}, "height_of_its_W_above_the_undisturbed_layer's_highest_heavy_atom_Å": -2.0, "bader_charge_of_the_bound_molecule_e": -0.04, "binding_energy_eV": {"r²SCAN+rVV10": -0.4, "rev-vdW-DF2": -0.25, "optB88-vdW": -0.52, "HSE06-D3(BJ)": -0.42, "ωB97M-V": -0.38, "spread": "0.27 eV (68%)"}, "vibrations": "estimated", "desorption": {"log10_rate_constant_per_second": {"r²SCAN+rVV10": [13.0, "at once", "at once"], "rev-vdW-DF2": ["at once", "at once", "at once"], "optB88-vdW": [11.8, 12.6, 13.1], "HSE06-D3(BJ)": [12.8, "at once", "at once"], "ωB97M-V": ["at once", "at once", "at once"]}}}, "fastest_reaction_by_r²SCAN+rVV10_at_400_C": {"equation": "O–H* + WF₆ → O–WF₅* + HF", "sort": "exchange of its F with the face's O–H", "lengths_at_its_top_Å": {"O–H, parting": 1.32, "H–F, forming": 1.07, "W–O, forming": 2.03}, "reaction_energy_with_the_by_product_in_the_gas_eV": {"r²SCAN+rVV10": -0.02, "rev-vdW-DF2": 0.03, "optB88-vdW": -0.12, "HSE06-D3(BJ)": -0.2, "ωB97M-V": -0.06, "spread": "0.23 eV"}, "desorption_barrier_of_the_by_product_eV": {"r²SCAN+rVV10": 0.46, "rev-vdW-DF2": 0.41, "optB88-vdW": 0.44, "HSE06-D3(BJ)": 0.41, "ωB97M-V": 0.41, "spread": "0.05 eV (11%)"}, "vibrations": "calculated and from the clean face and estimated", "log10_prefactor_per_second_at_400_C": 11.9}, "other_reactions": [{"equation": "WF₆ → WF₅* + F*", "doubts": ["Some of these results are doubtful; see the notes after them."], "r²SCAN+rVV10": {"reaction_energy_eV": -0.14}, "notes_on_the_results": {"doubts": ["At 400 °C its product mostly falls back.", "Other bonds changed too, or an inhibitor was pushed up, and the energies include that."]}}, {"equation": "[C₂H₃O₂]* + WF₆ → F* + [C₂H₃O₂]WF₅, where the inhibitor's group is in square brackets", "doubts": ["Some of these results are doubtful; see the notes after them."], "r²SCAN+rVV10": {"reaction_energy_with_the_by_product_in_the_gas_eV": -0.07}, "notes_on_the_results": {"doubts": ["Its saddle wasn't followed down to the reactants and the products."]}}]}}, "comparison": {"about": "These are calculated steps on ideal slabs, and no forecast of whether or where a film grows, even where the methods agree. A rule that we built on such steps called 22 of 50 published cases of selective deposition rightly (44%), where always saying “no selectivity” gets 25. What follows comes from the same states as the rates above. The precursor's uptake is how often an empty site gains it for at least a second. Where the bound molecule stays that long, every collision is assumed to count, less any that a calculated saddle before that state turns back. Otherwise it's the collisions times the chance of its likeliest reaction that leaves its central atom there. It has a range where a product can fall back or carry that atom off, or where the whole molecule, if it ignored its neighbours, would fill most sites but leaves within a second, as the further step that uses that state up takes a second or no time. Where r²SCAN+rVV10 has a by-product leave within that second, its calculated exit is the further step, and gives no range. By our own criterion the inhibitor stays where a lone molecule takes the layer's form within 100 s at 100 Pa, and then can't return to the gas within a second. A form that loses an H to a metal, or an acidic one to a bare metallic nitride's N or a metal's adsorbed O (whose hop to the metal is assumed), stays instead unless it's over 0.2 eV uphill in free energy, with that H adsorbed or gone as H₂ at 0.1 Pa, and always where we lack the H's energy. The layer is then taken to be complete, unless heat removes one of its molecules, or takes one over the top of a scission on a metal (other than a β hydrogen's), within a second, which may only thin it, and the precursor then has no rate. Nor has it where a form that wouldn't last crosses such a top, or loses one of two fragments other than H, sooner than it returns to the gas. Otherwise, where no form stays the surface is taken to be clean, though a few molecules may still break there, and where only another form does, whose layer wasn't calculated, the precursor has no rate. A layer is full by our own cut-off on what a further molecule gains, and a missing molecule's site is as it was before the inhibitor came. Further bonds, cross-links and reactions of a molecule's leftover ligands are left out, and only a few sorts of loss were searched. A form that has given off a by-product is assumed not to return, though on a hydroxylated oxide it might, by taking a neighbouring OH's proton.", "the_inhibitor's_fate": {"TiN(100)": {"note": "These leave out a possible way of decomposing, which wasn't searched.", "r²SCAN+rVV10": ["stays", "stays", "stays"], "rev-vdW-DF2": ["stays", "stays", "stays"], "optB88-vdW": ["stays", "stays", "may decompose"]}, "SiO₂": {"r²SCAN+rVV10": ["is thinned by heat", "is thinned by heat", "is thinned by heat"], "rev-vdW-DF2": ["is thinned by heat", "is thinned by heat", "is thinned by heat"], "optB88-vdW": ["is thinned by heat", "is thinned by heat", "is thinned by heat"], "HSE06-D3(BJ)": ["is thinned by heat", "is thinned by heat", "is thinned by heat"], "ωB97M-V": ["is thinned by heat", "is thinned by heat", "is thinned by heat"]}}, "log10_of_the_precursor's_uptake_on_TiN(100)_over_that_on_SiO₂": {"without the inhibitor": {"r²SCAN+rVV10": [4.8, 4.9, 4.8], "rev-vdW-DF2": [7.2, 6.7, 6.4], "optB88-vdW": [6.3, 6.0, 5.8], "spread": [2.4, 1.8, 1.6]}}, "at_400_C": {"the inhibitor": "By r²SCAN+rVV10, on TiN(100) the inhibitor stays, and on SiO₂ it is thinned by heat. On TiN(100) the layer's form lasts only if the H that it loses is carried off. On TiN(100) the layer may decompose far sooner than calculated, by a scission that wasn't searched. On SiO₂ heat removes a better-held molecule of the layer in about 10^-6 s (C₂H₃O₂* + H* → AcOH, +1.6 eV), but that uses up the acidic H, and so only thins it. What that leaves can differ from the calculated gap.", "without the inhibitor": "By r²SCAN+rVV10, on TiN(100) the precursor binds by 3.7 eV and stays, and is assumed to be taken up at every collision, which is an upper limit, as any barrier on its way in is left out. On SiO₂ the precursor is taken up by reacting (O–H* + WF₆ → O–WF₅* + HF), at about 10^-1 s⁻¹. Its calculated uptake is at least tenfold faster on TiN(100) by all 3 methods."}}}